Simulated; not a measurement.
{"material": "amorphous SiO₂/largely crystalline HfO₂ with an oxide layer of 50% Ho and 50% W", "family": "dipole layers between amorphous silica and largely crystalline hafnia", "design": {"dopant": "W", "codopant": "Ho", "share": 50}, "added_cations_1e14_per_cm2": {"Ho": 3.63, "W": 3.63}, "method": "Learned potentials made this structure. NEP89 quenched the two films, and PET-MAD relaxed them, and then, with every mass set to 25 u, melted the middle of the stack at 5000 K, held it at 3200 K for 4.5 ps, cooled it to 1400 K in 9 ps and then to 100 K, and relaxed it. r²SCAN in our DFT code at 500 eV (PAW, Γ point, dipole correction) then relaxed it for up to 12 steps, towards 0.12 eV/Å. Atoms tagged 0 stayed where the potentials put them, and those tagged 2 moved as one body. The undoped stacks' and crystalline oxides' values were calculated beforehand in our DFT code, with the same PAW files. A threshold shift is the vacuum step of a blank, which is the same stack with a layer of HfO₂, less this stack's. The learned potential is poor for open 4f shells, so it melted Y in place of Ho, and only the DFT relaxation tells the two apart. There Ho is trivalent, with its 4f electrons held in the core, so their levels are left out of the gap.", "check_against_measurements": "This method missed its check: for six elements, differences between mean shifts were 0.32 V off, where 0.25 was allowed and predicting no change gives 0.44. That supports a large change's direction, and not its size. The other quantities are unchecked. No measured shift was compared for Ho. No measured shift was compared for W.", "limits": "There is no silicon channel, gate metal or fixed charge, and the layer was put at the interface by hand. The potentials have no explicit long-range electrostatics. PET-MAD's energies favour large dipoles more than r²SCAN's do, so it probably exaggerates differences between layers. The slab's free faces can set its gap. The melt's height is fixed by an assumed volume for each oxide, which the added thickness mostly repeats.", "note": "This is one small glass. Its step scatters from glass to glass by 0.6 to 1.2 V, depending on the layer, so only the mean of many is a prediction. A state's shares are as our DFT code divides it among the atoms, and another division would give other shares.", "caution": "Some of these results are doubtful; see the notes after them.", "zero_of_the_shifts": "The blank only adds HfO₂ to HfO₂, which should shift nothing, yet its vacuum step lies 0.26 ± 0.05 V from that of the stack with no layer, for an unknown cause. So the zero of these shifts is unsure by about that much, and those from the blank were mostly more negative than the measured ones. This layer's mean shift is negative from the blank and positive from the stack with no layer, so the calculation doesn't show which way it moves a threshold.", "threshold_shift_of_all_cells_V": {"mean": -0.226, "standard_error": 0.082, "cells": 126, "mean_from_the_stack_with_no_layer": 0.037}, "r2SCAN": {"vacuum_step_hafnia_less_silica_eV": -1.232, "slab_gap_eV": 3.459, "highest_filled_state_shares": {"O": 0.96, "Si": 0.0, "Hf": 0.04, "W": 0.0, "Ho": 0.0}, "lowest_empty_state_shares": {"O": 0.41, "Si": 0.0, "Hf": 0.05, "W": 0.53, "Ho": 0.02}, "threshold_shift_V": -0.448, "largest_force_left_eV_per_angstrom": 0.806, "dopants": {"Ho": {"effective_coordination_number": 4.76, "oxygen_bond_angstrom": 2.213, "share_of_its_oxygens_on_Si": 0.35, "share_of_its_oxygens_on_Hf": 0.35}, "W": {"effective_coordination_number": 4.08, "oxygen_bond_angstrom": 1.804, "share_of_its_oxygens_on_Si": 0.06, "share_of_its_oxygens_on_Hf": 0.47}}, "Si_O_Si_bridges": 44, "oxygens_on_one_Si": 8, "O_O_bonds": 0}, "structure_from_the_learned_potentials": {"cell_angstrom": [10.5, 10.5, 30.0], "elements": "O O Si O O Si O Si Si O O O Si O O O O O O O O O O Si O O O O O Si Si O Si Si O O O O Si O O O O Si Si O Si Si Si O O Si Si O Si O O O Si O O O Si O Si O O Si O O O Si O O Hf O O O Hf O Hf O O O O O O Hf O O Hf O O O O O Hf O Hf O Hf O Hf O Hf Hf O Hf Hf Hf O Hf O O Hf O O Hf O Hf O Hf O O O O O O O O Hf Hf O Hf O O O O Hf O Hf O O O O O O O W Ho W Ho O W O O O O O O Ho O O Ho O O O W O O", "tags": "10111001000001111011110001100110010111100010001010000010110100100001101012122121121112211211112112221122221222212121212211221221111211122221121211111111111111111111111111", "positions_angstrom": [[6.641, 7.404, 11.166], [4.267, 9.809, 8.74], [3.964, 1.613, 11.374], [0.863, 0.549, 15.472], [1.697, 9.92, 13.198], [1.011, 0.326, 6.693], [6.202, 9.382, 6.82], [8.588, 0.108, 12.32], [4.406, 6.244, 7.162], [1.91, 1.123, 5.591], [3.037, 5.492, 7.552], [6.726, 3.792, 5.132], [10.164, 8.204, 6.58], [0.968, 6.189, 10.029], [9.682, 10.376, 13.502], [3.994, 0.205, 12.23], [10.166, 3.713, 10.397], [7.624, 4.59, 7.55], [2.239, 9.612, 10.535], [7.195, 0.519, 13.018], [3.249, 2.72, 12.268], [3.286, 1.351, 9.929], [8.337, 10.475, 7.81], [10.288, 6.881, 9.122], [7.386, 8.302, 8.859], [1.986, 3.927, 9.317], [8.346, 9.375, 11.276], [5.408, 3.419, 7.414], [9.9, 5.67, 8.116], [2.778, 9.516, 12.096], [6.428, 3.442, 11.383], [10.489, 1.35, 7.398], [3.357, 1.663, 6.118], [1.014, 4.601, 10.424], [8.288, 2.269, 6.479], [1.478, 4.452, 11.965], [5.509, 2.117, 11.44], [7.663, 4.857, 14.671], [7.863, 8.094, 10.417], [9.252, 4.658, 5.628], [2.946, 2.609, 7.399], [0.332, 9.541, 5.967], [3.104, 9.524, 19.076], [2.288, 4.052, 7.728], [7.985, 3.82, 6.16], [8.599, 2.178, 9.114], [9.102, 2.536, 10.611], [4.647, 9.438, 7.199], [2.849, 10.402, 9.258], [0.233, 6.815, 5.945], [1.908, 10.267, 7.917], [6.268, 4.406, 8.403], [8.918, 1.454, 7.717], [4.84, 5.424, 5.796], [1.866, 3.225, 12.978], [10.433, 8.205, 8.194], [6.03, 4.647, 12.411], [6.23, 4.034, 9.921], [7.622, 9.087, 7.474], [9.157, 7.125, 10.243], [4.16, 0.255, 6.346], [5.475, 5.844, 8.37], [0.641, 0.482, 13.889], [4.175, 7.852, 6.952], [10.364, 5.351, 6.584], [8.543, 8.26, 6.421], [1.026, 4.237, 6.726], [6.142, 4.89, 14.087], [3.41, 8.089, 12.332], [4.233, 2.712, 5.202], [9.419, 1.158, 11.342], [5.255, 3.833, 5.817], [2.724, 1.891, 18.864], [6.691, 0.781, 24.808], [6.766, 2.56, 20.806], [6.694, 4.281, 24.817], [1.44, 0.779, 24.808], [8.091, 0.854, 20.964], [2.735, 9.522, 24.439], [2.992, 6.371, 18.96], [4.077, 4.441, 18.96], [9.461, 2.529, 23.048], [5.572, 0.816, 21.26], [4.922, 7.845, 17.374], [0.928, 1.92, 13.105], [9.132, 7.781, 24.86], [6.739, 6.028, 22.856], [3.602, 3.539, 15.7], [0.636, 10.224, 18.915], [6.736, 9.531, 22.85], [1.661, 6.13, 20.698], [0.255, 0.757, 21.19], [3.63, 1.608, 15.663], [5.61, 7.67, 21.231], [6.74, 2.538, 22.854], [5.474, 5.945, 19.265], [9.645, 4.357, 19.418], [1.488, 6.025, 22.856], [2.738, 2.525, 24.442], [6.692, 7.782, 24.809], [7.047, 9.563, 20.791], [5.239, 2.601, 19.425], [7.987, 9.528, 24.434], [4.208, 9.524, 23.048], [0.074, 0.779, 23.334], [7.988, 2.527, 24.438], [8.386, 5.991, 19.098], [7.988, 6.028, 24.441], [2.736, 6.023, 24.443], [0.073, 7.778, 23.335], [3.881, 7.775, 24.866], [4.238, 0.679, 19.689], [3.886, 4.274, 24.868], [2.81, 4.189, 20.504], [5.322, 7.776, 23.338], [0.413, 7.782, 21.091], [4.21, 6.026, 23.055], [9.552, 0.79, 19.532], [1.439, 7.775, 24.811], [0.076, 4.278, 23.338], [0.598, 5.617, 19.012], [1.63, 9.488, 20.658], [9.132, 0.776, 24.859], [9.459, 9.529, 23.042], [10.472, 5.648, 15.722], [3.88, 0.77, 24.861], [1.49, 2.535, 22.855], [9.818, 3.031, 14.967], [0.324, 4.306, 21.182], [2.916, 7.83, 20.974], [4.395, 7.825, 19.557], [5.327, 4.278, 23.342], [2.199, 3.895, 14.386], [1.665, 2.451, 20.617], [2.792, 0.733, 21.112], [4.212, 2.528, 23.055], [1.486, 9.526, 22.852], [9.135, 4.276, 24.862], [5.321, 0.776, 23.336], [7.997, 7.794, 20.529], [6.894, 5.94, 20.712], [1.443, 4.278, 24.816], [5.593, 9.531, 19.48], [9.46, 6.028, 23.052], [2.817, 4.351, 17.373], [5.642, 4.293, 21.278], [10.327, 7.775, 17.843], [6.831, 1.692, 15.904], [8.707, 7.8, 18.551], [4.984, 6.76, 12.112], [6.224, 2.077, 17.516], [5.499, 0.763, 14.252], [5.282, 3.626, 14.565], [9.181, 4.428, 15.683], [3.34, 6.312, 15.584], [5.086, 0.725, 17.664], [2.592, 8.697, 16.386], [8.083, 4.105, 20.684], [8.907, 4.013, 17.397], [7.968, 3.168, 11.589], [2.105, 0.351, 17.156], [4.91, 9.181, 14.765], [5.349, 3.672, 17.214], [1.577, 6.37, 17.157], [0.044, 2.534, 19.216], [7.647, 7.743, 17.22], [7.652, 1.975, 18.69], [4.116, 7.929, 15.828], [5.55, 6.378, 14.19], [8.422, 9.649, 19.022]]}, "structure_after_r2SCAN": {"cell_angstrom": [10.5, 10.5, 30.0], "elements": "O O Si O O Si O Si Si O O O Si O O O O O O O O O O Si O O O O O Si Si O Si Si O O O O Si O O O O Si Si O Si Si Si O O Si Si O Si O O O Si O O O Si O Si O O Si O O O Si O O Hf O O O Hf O Hf O O O O O O Hf O O Hf O O O O O Hf O Hf O Hf O Hf O Hf Hf O Hf Hf Hf O Hf O O Hf O O Hf O Hf O Hf O O O O O O O O Hf Hf O Hf O O O O Hf O Hf O O O O O O O W Ho W Ho O W O O O O O O Ho O O Ho O O O W O O", "tags": "10111001000001111011110001100110010111100010001010000010110100100001101012122121121112211211112112221122221222212121212211221221111211122221121211111111111111111111111111", "positions_angstrom": [[6.837, 7.65, 11.356], [4.267, 9.809, 8.74], [4.051, 1.508, 11.322], [1.013, 0.23, 15.375], [1.854, 9.518, 13.179], [1.011, 0.326, 6.693], [6.202, 9.382, 6.82], [8.788, 0.069, 12.167], [4.406, 6.244, 7.162], [1.91, 1.123, 5.591], [3.037, 5.492, 7.552], [6.726, 3.792, 5.132], [10.164, 8.204, 6.58], [0.976, 6.192, 10.048], [9.857, 10.159, 13.322], [4.048, 0.058, 12.135], [10.074, 3.859, 10.318], [7.624, 4.59, 7.55], [2.21, 9.551, 10.482], [7.339, 0.286, 12.824], [3.417, 2.686, 12.188], [3.275, 1.307, 9.922], [8.337, 10.475, 7.81], [10.288, 6.881, 9.122], [7.386, 8.302, 8.859], [1.965, 3.916, 9.312], [8.653, 9.502, 10.94], [5.408, 3.419, 7.414], [9.9, 5.67, 8.116], [2.864, 9.303, 11.961], [6.407, 3.383, 11.346], [10.489, 1.35, 7.398], [3.357, 1.663, 6.118], [1.01, 4.595, 10.429], [8.288, 2.269, 6.479], [1.434, 4.229, 11.963], [5.606, 1.974, 11.325], [7.776, 4.431, 14.591], [7.97, 8.165, 10.376], [9.252, 4.658, 5.628], [2.946, 2.609, 7.399], [0.332, 9.541, 5.967], [3.274, 8.646, 18.861], [2.288, 4.052, 7.728], [7.985, 3.82, 6.16], [8.599, 2.178, 9.114], [9.122, 2.602, 10.588], [4.647, 9.438, 7.199], [2.839, 10.375, 9.244], [0.233, 6.815, 5.945], [1.908, 10.267, 7.917], [6.268, 4.406, 8.403], [8.918, 1.454, 7.717], [4.84, 5.424, 5.796], [1.96, 2.977, 12.879], [10.433, 8.205, 8.194], [6.025, 4.58, 12.419], [6.195, 4.019, 9.912], [7.622, 9.087, 7.474], [9.148, 7.074, 10.231], [4.16, 0.255, 6.346], [5.475, 5.844, 8.37], [0.832, 0.169, 13.782], [4.175, 7.852, 6.952], [10.364, 5.351, 6.584], [8.543, 8.26, 6.421], [1.026, 4.237, 6.726], [6.238, 4.529, 14.083], [3.614, 7.913, 12.005], [4.233, 2.712, 5.202], [9.562, 1.297, 11.378], [5.255, 3.833, 5.817], [2.882, 1.02, 18.64], [6.879, -0.117, 24.55], [6.943, 1.668, 20.554], [6.882, 3.383, 24.56], [1.628, -0.119, 24.551], [8.282, -0.024, 20.724], [2.923, 8.624, 24.182], [3.177, 5.507, 18.743], [4.291, 3.588, 18.774], [9.649, 1.631, 22.791], [5.764, -0.073, 21.006], [5.149, 7.137, 17.164], [1.243, 1.526, 12.924], [9.32, 6.883, 24.603], [6.927, 5.13, 22.598], [3.781, 2.822, 15.469], [0.82, 9.379, 18.637], [6.924, 8.633, 22.593], [1.845, 5.24, 20.453], [0.432, -0.15, 20.928], [3.923, 0.92, 15.257], [5.798, 6.787, 20.977], [6.928, 1.639, 22.596], [5.679, 5.101, 18.999], [9.817, 3.456, 19.149], [1.676, 5.127, 22.598], [2.926, 1.627, 24.184], [6.88, 6.884, 24.552], [7.238, 8.685, 20.541], [5.394, 1.71, 19.193], [8.175, 8.63, 24.177], [4.396, 8.626, 22.791], [0.262, -0.119, 23.077], [8.176, 1.629, 24.181], [8.589, 5.115, 18.842], [8.176, 5.13, 24.184], [2.924, 5.125, 24.186], [0.261, 6.88, 23.078], [4.069, 6.877, 24.609], [4.413, -0.205, 19.456], [4.074, 3.375, 24.61], [2.992, 3.307, 20.281], [5.51, 6.877, 23.081], [0.586, 6.891, 20.819], [4.398, 5.127, 22.798], [9.723, -0.088, 19.275], [1.627, 6.877, 24.554], [0.265, 3.38, 23.081], [0.796, 4.68, 18.768], [1.805, 8.605, 20.405], [9.32, -0.123, 24.602], [9.647, 8.631, 22.785], [10.594, 4.892, 15.576], [4.068, -0.128, 24.604], [1.678, 1.637, 22.597], [9.778, 2.463, 14.439], [0.493, 3.403, 20.926], [3.094, 6.951, 20.751], [4.569, 6.967, 19.326], [5.515, 3.379, 23.085], [2.258, 3.446, 14.384], [1.835, 1.577, 20.376], [2.975, -0.145, 20.876], [4.4, 1.63, 22.797], [1.674, 8.628, 22.595], [9.324, 3.378, 24.604], [5.51, -0.123, 23.079], [8.177, 6.906, 20.269], [7.085, 5.062, 20.452], [1.631, 3.38, 24.559], [5.782, 8.669, 19.238], [9.648, 5.13, 22.794], [2.988, 3.5, 17.202], [5.808, 3.418, 20.996], [10.609, 6.904, 17.697], [6.969, 0.873, 15.655], [8.949, 6.92, 18.314], [5.329, 6.932, 12.454], [6.349, 1.223, 17.266], [5.602, 0.039, 14.03], [5.42, 3.218, 14.431], [9.27, 3.73, 15.472], [3.444, 5.682, 15.51], [5.178, -0.112, 17.393], [2.922, 8.22, 16.046], [8.253, 3.213, 20.407], [9.093, 3.07, 17.131], [7.955, 3.171, 11.559], [2.23, -0.4, 16.986], [5.168, 8.377, 14.31], [5.515, 2.842, 17.028], [1.751, 5.439, 16.956], [0.217, 1.642, 18.964], [7.978, 6.862, 16.915], [7.774, 1.054, 18.438], [4.353, 7.23, 15.618], [5.728, 6.004, 14.453], [8.617, 8.752, 18.791]]}, "notes_on_the_results": {"known_limit": "Where our DFT code holds a lanthanide's 4f shell in the core, it uses pslibrary's PAW files with an added f projector. That projector was set by agreement with VASP, so a repeat in VASP isn't wholly independent. "}, "run_times": ["melt and quench of 2 cells with the learned potential PET-MAD, 64 runs (170 atoms): 2,266 to 6,085 s each on 4 vCPUs (AMD EPYC, Intel Xeon).", "r²SCAN relaxation in our DFT code, 127 runs (170 atoms): 151 to 2,371 s each on 16 vCPUs (AMD EPYC, Intel Xeon).", "HSE06 single point in our DFT code, 4 runs (170 atoms): 523 to 592 s each on 16 vCPUs (AMD EPYC)."]}